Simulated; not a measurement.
{"formula": "Sr3CuPtO6", "space_group": "C2/c", "property": "surface energy and band edges", "of": {"face": "(1 1 0)", "terminations": ["SrO, with O at 0.58 Å beneath it as cut", "Cu, with O at 0.16 Å beneath it as cut"]}, "method": {"name": "r²SCAN on a slab", "program": "dft"}, "notes": ["Those differ slightly, which adds to the error of any difference between the runs, and can by itself fail a check.", "The cut breaks 22.2 Sr–O (2.47 to 2.85 Å), 4.4 Cu–O (1.98 to 1.99 Å) and 2.2 Pt–O (2.04 Å) bonds per nm², for the two new faces together.", "The slab's two sides differ, so its energy and stress are their means, and any pair of numbers is in the order of the terminations.", "The slab is bare and stoichiometric. A learned potential (PET-OMat) chose its cut.", "The values leave out spin–orbit coupling.", "The remaining notes are on the crystal's structure and ground state.", "r²SCAN can choose the wrong magnetic order, or give one to a crystal that really has none."], "caution": "Some of these results are doubtful; see the notes after them.", "structure": {"cell": {"a": 9.344, "b": 9.744, "c": 6.687, "beta": 91.55}, "sites": [["Sr", "4e", 0, 0.1008, 0.25], ["Sr", "8f", 0.1855, 0.426, 0.3768], ["Cu", "4e", 0, 0.6943, 0.25], ["Pt", "4c", 0.25, 0.25, 0], ["O", "8f", 0.0557, 0.3382, 0.0358], ["O", "8f", 0.146, 0.072, 0.9288], ["O", "8f", 0.2091, 0.3134, 0.7151]], "relaxed_in": "r²SCAN", "starting_structure": "a measured one from the Crystallography Open Database", "slab": {"atoms": 132, "thickness_A": 20.2, "surface_cell": {"a": 9.41, "b": 9.59, "gamma": 90.5}}}, "values": {"mean_surface_energy_J_per_m2": null, "ionisation_energy_eV": null, "electron_affinity_eV": null}, "ground_state": {"method": "r²SCAN", "program": "dft", "energy_above_hull_meV_per_atom": 0, "magnetic_order": "antiferromagnetic"}, "notes_on_the_results": {"notes": ["As cut, the slab has an electric field inside, from a polar cut or from charge that passes between its sides, and it wasn't relaxed. Another termination of this face needn't have one. Such a field tilts a slab's levels, and makes its energy depend on its thickness. So its figures are unreliable, and none is given as a value.", "The remaining notes are on the crystal's structure and ground state.", "Without a U, the gap in r²SCAN of a compound with moments on an open d shell can be several times too narrow."], "on_the_method": {"known_error": "None applies, since it gives no value."}}, "run_times": {"this_property": ["The learned potential PET-OMat, first guess at the structure, which DFT may not use (44 atoms): 9 s on 4 vCPUs (Intel Xeon).", "The learned potential PET-OMat, screening and relaxations of candidate slabs, 4 runs: from 2.4 min (at most 96 atoms, 1 face) to 14 min (at most 200 atoms, 10 faces) on 16 vCPUs, summing to 22 min.", "r²SCAN relaxation in a fixed cell, 8 runs (spin-polarised, cell with vacuum): from 1.7 min (88 atoms, 6 k-points, 5 steps) to 7.6 min (132 atoms, 8 k-points, 7 steps) on 16 vCPUs (AMD EPYC), summing to 39 min.", "r²SCAN single point, 20 runs (spin-polarised): from 29 s (44 atoms, 3×3×3 k-mesh) to 13 min (132 atoms, 15 k-points, cell with vacuum) on 16 vCPUs (AMD EPYC), summing to 68 min.", "r²SCAN single point (132 atoms, 36 k-points, spin-polarised, cell with vacuum): 22 min on 32 vCPUs (Intel Xeon).", "r²SCAN single point with band energies, 4 runs (spin-polarised): from 18 s (44 atoms, 12 k-points, bands at 1 k-point) to 65 min (132 atoms, 15 k-points, bands at 17 k-points, cell with vacuum) on 16 vCPUs, summing to 80 min.", "HSE06 single point with band energies (44 atoms, 12 k-points, bands at 4 k-points, spin-polarised): 81 s on 32 vCPUs (AMD EPYC).", "HSE06 single point (88 atoms, 4 k-points, spin-polarised, cell with vacuum): 88 min on 32 vCPUs (AMD EPYC).", "HSE06 single point, 2 runs (88 atoms, spin-polarised, cell with vacuum): 10 min (4 k-points) and 21 min (6 k-points) on 16 vCPUs (AMD EPYC).", "HSE06 single point (88 atoms, 6 k-points, spin-polarised, cell with vacuum): 11 min on 32 vCPUs (AMD EPYC).", "r²SCAN single point (132 atoms, 15 k-points, spin-polarised, cell with vacuum): 14 min on 32 vCPUs (AMD EPYC).", "r²SCAN single point with band energies (132 atoms, 15 k-points, bands at 17 k-points, spin-polarised, cell with vacuum): 41 min on 32 vCPUs (AMD EPYC).", "Together these used 158 vCPU-hours.", "These runs were for 6 cuts of its faces together."]}}